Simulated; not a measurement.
{"formula": "Pb3As2Te2S4", "space_group": "R-3m", "property": "orbital make-up of the electronic states", "method": {"name": "r²SCAN+rVV10, with Löwdin's projections of the states", "program": "our DFT code", "known_error": "In our tests on 61 crystals, our DFT code and VASP agreed within 0.05 eV on a centre and 1 point on a share nine times in ten, but another choice of orbitals often changes a share by 10 to 60% of itself, and typically moves a centre by 0.1 eV, or by 0.3 for an early metal's d and 0.7 for a metal's p."}, "notes": ["Our DFT code projects the states on free atoms' orbitals, made orthogonal by Löwdin's method, and our own script averages over energy, so counts and shares are approximate.", "A shell's centre is the mean energy of the middle 80% of its filled states, over all its element's atoms, and its marks are the means around their 10% and 90% points. Its count includes its share of the bonds, so a formally empty shell has one too.", "Energies are from the valence-band top, and states are counted down to −17 eV. A shell may have gaps between its marks, so its centre is a mean and needn't be a level. Weight in a distant band can pull a mark far out, and the centre too.", "The shares of the highest filled and the lowest empty state are means over any states that are degenerate with them. Those within 0.3 eV can differ, since a flatter band nearby can outweigh that state.", "The rest of the states lies in shells that aren't named, such as most elements' outer s, or in no orbital, as between the atoms.", "These states are calculated without spin–orbit coupling, which would split Pb 6p and Te 5p, and could mix or swap the make-up of the band edges.", "The remaining notes are on the crystal's structure and ground state.", "The ground state's two gaps alone don't show whether spin–orbit coupling has inverted the bands.", "Without spin–orbit coupling, the gap in r²SCAN+rVV10 of a compound of Pb, Bi or Po can be far wider than the real one, as it is in PbTe and Bi₂Te₃.", "With spin–orbit coupling a gap in r²SCAN+rVV10 is usually too narrow, unless the bands are inverted, so it needn't be nearer the real one than the gap without."], "values": {"filled_shells": {"Pb 6s": {"electrons_per_atom": 1.9, "centre_eV": -7.35, "lower_mark_eV": -10.1, "upper_mark_eV": -1.5}, "Pb 6p": {"electrons_per_atom": 1.6, "centre_eV": null, "lower_mark_eV": null, "upper_mark_eV": -1.7}, "As 4s": {"electrons_per_atom": 1.9, "centre_eV": -10.58, "lower_mark_eV": -13.9, "upper_mark_eV": -2.8}, "As 4p": {"electrons_per_atom": 2.8, "centre_eV": null, "lower_mark_eV": null, "upper_mark_eV": -2.0}, "Te 5s": {"electrons_per_atom": 1.9, "centre_eV": -11.22, "lower_mark_eV": -13.2, "upper_mark_eV": -7.4}, "Te 5p": {"electrons_per_atom": 4.1, "centre_eV": -2.85, "lower_mark_eV": -6.4, "upper_mark_eV": -1.0}, "S 3p": {"electrons_per_atom": 4.6, "centre_eV": -2.85, "lower_mark_eV": -6.2, "upper_mark_eV": -1.0}}, "shares_within_0.3_eV_of_the_valence_band_top_percent": {"S 3p": 48, "Pb 6s": 19, "Te 5p": 15, "Pb 6p": 7, "As 4p": 4, "As 4s": 3, "Te 5s": 1, "the rest": 4}, "shares_within_0.3_eV_of_the_conduction_band_bottom_percent": {"As 4p": 46, "S 3p": 12, "Pb 6p": 12, "Te 5p": 10, "Te 5s": 8, "Pb 6s": 2, "As 4s": 1, "the rest": 9}, "shares_of_the_highest_filled_state_percent": {"S 3p": 38, "Te 5p": 30, "Pb 6s": 15, "As 4s": 8, "Pb 6p": 3, "As 4p": 1, "the rest": 5}, "shares_of_the_lowest_empty_state_percent": {"As 4p": 39, "Pb 6p": 21, "S 3p": 9, "Te 5s": 7, "Te 5p": 6, "Pb 6s": 2, "As 4s": 1, "the rest": 15}}, "structure": {"cell": {"a": 4.052, "c": 60.168}, "sites": [["Pb", "3a", 0, 0, 0], ["Pb", "6c", 0, 0, 0.2739], ["As", "6c", 0, 0, 0.4474], ["Te", "6c", 0, 0, 0.1935], ["S", "6c", 0, 0, 0.0884], ["S", "6c", 0, 0, 0.3629]], "relaxed_in": "r²SCAN+rVV10", "starting_structure": "a calculated one, made by putting other elements into a structure from the Materials Project or the Crystallography Open Database and relaxing it with the learned potential PET-OMat"}, "ground_state": {"method": "r²SCAN+rVV10", "program": "our DFT code", "energy_above_hull_meV_per_atom": 37, "magnetic_order": "none"}, "notes_on_the_results": {"notes": ["Part of Pb 6p lies far down, among the s bands, which pull its lower mark down to −13.1 eV, and can pull its centre too, which comes out at −4.77 eV, so neither is given as a value.", "Part of As 4p lies far down, among the s bands, which pull its lower mark down to −9.9 eV, and can pull its centre too, which comes out at −4.32 eV, so neither is given as a value."]}, "run_times": {"this_property": ["Our DFT code, r²SCAN+rVV10 single point with density of states (11 atoms, 8×8×8 k-mesh, 16×16×16 k-mesh for the density of states): 91 s on 16 vCPUs (Intel Xeon)."]}}